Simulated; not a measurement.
{"formula": "CsFe4HC13O13", "space_group": "Cc", "property": "band gap", "method": {"name": "HSE06, without phonons or spin–orbit coupling, but for the values that name the coupling", "program": "dft", "known_error": "In our tests on eight compounds of Cr, Fe, Co or Ni without moments, HSE06's gap was always wider than the measured one, by 0.5 to 2.3 eV, about as much as it lay above plain r²SCAN's."}, "notes": ["If this gap lies between the filled and the empty d levels of Fe, HSE06 may overstate it, since in pyrite it sets such levels over 1 eV farther apart than GW does (Zhang and Jiang, 2021, Front. Chem. 9, 747972).", "Coordinates of k are in the reciprocal axes of the conventional cell."], "caution": "The crystal's structure or ground state is in some doubt; see the notes after the results.", "structure": {"cell": {"a": 9.373, "b": 13.875, "c": 14.816, "beta": 92.89}, "sites": [["Cs", "4a", 0.0005, 0.0473, 0.0022], ["Fe", "4a", 0.0158, 0.3293, 0.6935], ["Fe", "4a", 0.2092, 0.2874, 0.8182], ["Fe", "4a", 0.3033, 0.2523, 0.2715], ["Fe", "4a", 0.4702, 0.1267, 0.3599], ["H", "4a", 0.4915, 0.0762, 0.2612], ["C", "4a", 0.0051, 0.2303, 0.6209], ["C", "4a", 0.0246, 0.2398, 0.8047], ["C", "4a", 0.105, 0.4504, 0.9034], ["C", "4a", 0.1895, 0.3666, 0.6713], ["C", "4a", 0.1792, 0.2709, 0.356], ["C", "4a", 0.2141, 0.1556, 0.2205], ["C", "4a", 0.2357, 0.2398, 0.926], ["C", "4a", 0.2321, 0.3361, 0.1908], ["C", "4a", 0.3037, 0.1965, 0.7643], ["C", "4a", 0.3316, 0.0429, 0.3652], ["C", "4a", 0.348, 0.3755, 0.8243], ["C", "4a", 0.4369, 0.0862, 0.1178], ["C", "4a", 0.432, 0.1848, 0.4611], ["O", "4a", 0.0023, 0.1653, 0.5724], ["O", "4a", 0.0916, 0.2799, 0.4069], ["O", "4a", 0.1469, 0.0944, 0.1869], ["O", "4a", 0.1806, 0.493, 0.4374], ["O", "4a", 0.1833, 0.3892, 0.1385], ["O", "4a", 0.2436, 0.014, 0.8723], ["O", "4a", 0.2458, 0.2079, 0.9979], ["O", "4a", 0.2869, 0.3962, 0.6343], ["O", "4a", 0.3674, 0.1378, 0.7295], ["O", "4a", 0.3909, 0.0291, 0.0683], ["O", "4a", 0.4073, 0.2228, 0.5276], ["O", "4a", 0.444, 0.4272, 0.8308], ["O", "4a", 0.4617, 0.3384, 0.3179]], "relaxed_in": "r²SCAN+rVV10", "starting_structure": "a measured one from the Crystallography Open Database"}, "values": {"band_gap_eV": 2.68, "gap_type": "direct", "valence_top_at": "Γ", "conduction_bottom_at": "Γ", "least_direct_gap_eV": 2.68, "band_gap_with_spin_orbit_eV": 2.68}, "ground_state": {"method": "r²SCAN+rVV10", "program": "dft", "energy_above_hull_meV_per_atom": 389, "band_gap_eV": 1.75, "magnetic_order": "none"}, "notes_on_the_results": {"notes": ["The conduction bands are as low at the zone-boundary point k = (0, 1, 0), to within 0.01 eV.", "Spin–orbit coupling doesn't change the gap in r²SCAN on this structure, and so is taken not to change HSE06's.", "The remaining notes are on the crystal's structure and ground state.", "Its volume ends 6% smaller than in the measured structure from which it began."]}, "run_times": {"this_property": ["HSE06 single point with band energies (64 atoms, 8 k-points, bands at 3 k-points): 75 s on 32 vCPUs (AMD EPYC).", "r²SCAN single point, 2 runs (64 atoms): 10 s (12 k-points) and 38 s (48 k-points) on 16 vCPUs (AMD EPYC).", "r²SCAN single point with band energies, 2 runs (64 atoms, 12 k-points): 30 s (bands at 36 k-points) and 47 s (bands at 39 k-points) on 16 vCPUs (AMD EPYC).", "r²SCAN+SOC single point with band energies (64 atoms, 12 k-points, with a search for the band edges over many further k-points): 6.1 min on 16 vCPUs (AMD EPYC).", "Together these used 2.9 vCPU-hours.", "Of these, the runs added for a study of the band edges with spin–orbit coupling (methods run: r²SCAN, r²SCAN+SOC) used 2.2 vCPU-hours.", "A calculation may also rest on runs that weren't added for it."]}}